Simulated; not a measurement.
{"formula": "CdZnS2", "space_group": "Cm", "property": "electronic permittivity and Born charges", "method": {"name": "HSE06 perturbation theory, with the ions held, on the structure from r²SCAN", "program": "dft", "known_error": "In our tests of HSE06 on 19 crystals without moments, the electronic permittivity was typically 2% from the measured one, and at worst 35% too low."}, "notes": ["The indices and the reflectance, at normal incidence, hold well below the gap and above the vibrations, and the polarisability is by Clausius and Mossotti's relation. A single permittivity is a mean over directions, and the single index and the reflectance follow from the mean electronic permittivity. The principal indices are listed lowest first, and the birefringence is their spread.", "Tensors have x along a and y in the plane of a and b, and a Born tensor is that of the atom at its site's listed position, with a row for each direction of the field. An element's sites are numbered in the structure's order.", "The structure's stability wasn't tested in HSE06.", "The remaining notes are on the crystal's structure and ground state.", "The gap in r²SCAN is typically 20 to 30% too narrow, by our tests."], "caution": "Some of these results are doubtful; see the notes after them.", "values": {"electronic_permittivity": 5.19, "refractive_index": 2.28, "principal_refractive_indices": [2.269, 2.273, 2.29], "birefringence": 0.021, "reflectance_below_the_gap": 0.152, "electronic_polarisability_Å3_per_formula_unit": 12.4, "electronic_permittivity_tensor": [[5.17, 0, -0.01], [0, 5.15, 0], [-0.01, 0, 5.24]], "born_charges_e": [{"site": "Cd1", "mean": 2.15, "tensor": [[2.14, 0, 0.06], [0, 2.08, 0], [-0.01, 0, 2.23]]}, {"site": "Cd2", "mean": 2.16, "tensor": [[2.15, 0, -0.01], [0, 2.07, 0], [0.08, 0, 2.25]]}, {"site": "Zn1", "mean": 2.06, "tensor": [[2.07, 0, -0.07], [0, 2.11, 0], [0, 0, 2.02]]}, {"site": "Zn2", "mean": 2.05, "tensor": [[2.07, 0, 0.02], [0, 2.13, 0], [-0.09, 0, 1.96]]}, {"site": "S1", "mean": -2.11, "tensor": [[-2.01, 0, -0.01], [0, -2.19, 0], [-0.06, 0, -2.12]]}, {"site": "S2", "mean": -2.11, "tensor": [[-2.07, 0, 0.01], [0, -2.01, 0], [0.05, 0, -2.26]]}, {"site": "S3", "mean": -2.11, "tensor": [[-2.22, 0, 0.03], [0, -2.01, 0], [0.06, 0, -2.1]]}, {"site": "S4", "mean": -2.1, "tensor": [[-2.13, 0, -0.03], [0, -2.18, 0], [-0.04, 0, -1.99]]}]}, "structure": {"cell": {"a": 13.169, "b": 3.954, "c": 6.942, "beta": 99.64}, "sites": [["Cd", "2a", 0, 0, 0], ["Cd", "2a", 0.2431, 0, 0.7322], ["Zn", "2a", 0.4918, 0, 0.4828], ["Zn", "2a", 0.7483, 0, 0.245], ["S", "2a", 0.1955, 0, 0.0718], ["S", "2a", 0.4381, 0, 0.7856], ["S", "2a", 0.6717, 0, 0.5258], ["S", "2a", 0.9286, 0, 0.3181]], "relaxed_in": "r²SCAN", "starting_structure": "a calculated one from the Alexandria database"}, "ground_state": {"method": "r²SCAN", "program": "dft", "energy_above_hull_meV_per_atom": 14, "magnetic_order": "none"}, "notes_on_the_results": {"notes": ["Those differ slightly, which adds to the error of any difference between the runs, and can by itself fail a check.", "The field's k-mesh was a little too coarse. So HSE06's response is corrected by two thirds of the change that r²SCAN shows from that mesh to a converged one, since HSE06's electronic permittivity changed by about that share in our tests. Uncorrected, the mean electronic permittivity is 5.04.", "The remaining notes are on the crystal's structure and ground state.", "Another structure of this formula, one built by analogy in space group I-42d, lies 6 meV per atom below the crystal."]}, "run_times": {"this_property": ["HSE06 single point (8 atoms, 24 k-points): 7 s on 16 vCPUs (AMD EPYC).", "HSE06 DFPT permittivity and Born charges with their ground state (8 atoms, 24 k-points): 3.7 min on 16 vCPUs (AMD EPYC).", "r²SCAN DFPT permittivity and Born charges with their ground state (8 atoms, 24 k-points): 1.9 min on 4 vCPUs (Intel Xeon).", "r²SCAN DFPT permittivity and Born charges with their ground state (8 atoms, 80 k-points, further k-points of its own for the field's response): 30 s on 16 vCPUs (AMD EPYC).", "Together these used 77 vCPU-minutes."]}}